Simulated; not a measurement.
{"formula": "V3Pt", "space_group": "Pm-3n", "property": "surface energy and work function", "of": {"face": "(1 1 0)", "termination": "half a plane of V, with V at 0.85 Å and Pt at 1.70 Å beneath it as cut"}, "method": {"name": "r²SCAN on a slab", "program": "dft"}, "notes": ["The cut leaves half of one plane on each side, and a face that ends in a whole plane can have very different values.", "The cut breaks 43.1 V–V (2.39 to 2.94 Å) and 24.6 V–Pt (2.68 Å) bonds per nm², for the two new faces together.", "The slab is bare and stoichiometric. A learned potential (PET-OMat) chose its cut and starting positions, from which r²SCAN relaxed it.", "The values leave out spin–orbit coupling.", "The remaining notes are on the crystal's structure and ground state.", "r²SCAN can give a metal moments that are too large, or that the real one lacks, and can choose the wrong order."], "caution": "Some of these results are doubtful; see the notes after them.", "structure": {"cell": {"a": 4.794}, "sites": [["V", "6c", 0.25, 0, 0.5], ["Pt", "2a", 0, 0, 0]], "relaxed_in": "r²SCAN", "starting_structure": "a measured one from the Crystallography Open Database", "slab": {"atoms": 48, "thickness_A": 10.2, "surface_cell": {"a": 4.79, "b": 13.56, "gamma": 90.0}}}, "values": {"surface_energy_J_per_m2": null, "work_function_eV": null}, "ground_state": {"method": "r²SCAN", "program": "dft", "energy_above_hull_meV_per_atom": 0, "magnetic_order": "antiferromagnetic"}, "notes_on_the_results": {"notes": ["The slab, or the cell that it's set against, may not have kept the crystal's state of spins and orbitals. So its figures are unreliable, and none is given as a value."], "on_the_method": {"known_error": "None applies, since it gives no value."}}, "run_times": {"this_property": ["The learned potential PET-OMat, first guess at the structure, which DFT may not use (8 atoms): 8 s on 4 vCPUs (Intel Xeon).", "The learned potential PET-OMat, screening and relaxations of candidate slabs, 3 runs (at most 96 atoms): from 35 s (1 face) to 76 s (8 faces) on 16 vCPUs, summing to 2.6 min.", "r²SCAN relaxation in a fixed cell, with its SCF unconverged, 4 runs (spin-polarised, cell with vacuum): from 24 min (32 atoms, 36 k-points) to 4.8 h (64 atoms, 24 k-points) on 16 vCPUs, summing to 6.8 h.", "r²SCAN relaxation in a fixed cell, 2 runs (spin-polarised, cell with vacuum): 86 min (32 atoms, 36 k-points, 5 steps) and 2.1 h (24 atoms, 64 k-points, 9 steps) on 32 vCPUs (Intel Xeon).", "r²SCAN relaxation in a fixed cell, 4 runs (spin-polarised, cell with vacuum): from 31 min (24 atoms, 48 k-points, 7 steps) to 2.8 h (48 atoms, 32 k-points, 7 steps) on 16 vCPUs, summing to 6.3 h.", "r²SCAN single point, 10 runs (spin-polarised): from 2.0 min (8 atoms, 2,016 k-points) to 2.1 h (48 atoms, 48 k-points, cell with vacuum) on 16 vCPUs (AMD EPYC), summing to 3.8 h.", "r²SCAN single point, with its SCF unconverged, 2 runs (48 atoms, 72 k-points, spin-polarised, cell with vacuum): 66 to 89 min each on 32 vCPUs (AMD EPYC).", "r²SCAN single point, out of memory (48 atoms, 72 k-points, spin-polarised, cell with vacuum): 6 s on 32 vCPUs (AMD EPYC).", "r²SCAN relaxation in a fixed cell, out of memory (64 atoms, 24 k-points, spin-polarised, cell with vacuum): 4 s on 32 vCPUs (AMD EPYC).", "Together these used 469 vCPU-hours.", "These runs were for 7 cuts of its faces together."]}}